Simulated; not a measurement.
{"formula": "BaIn2As2", "space_group": "P2/m", "property": "electric field gradients and quadrupole couplings", "method": {"name": "r²SCAN+rVV10", "program": "dft", "known_error": "In our tests on 74 crystals, 83 quadrupole couplings of various elements lay typically 10% from the measured ones, and within 25% four times in five, though small ones can be far off."}, "notes": ["The gradients are for atoms at rest. Vzz is the tensor's principal value of largest size. A coupling is the size of eQVzz/h, for the isotope's tabulated quadrupole moment Q (Stone, IAEA, INDC(NDS)-0833, 2021). A site's number counts its element's sites in the structure's order.", "Spin–orbit coupling is left out, which can move the gradients at and beside In. In our tests it moved some heavy elements' by next to nothing, and Bi's in Bi₂Se₃ by over half."], "caution": "Some of these results are doubtful; see the notes after them.", "structure": {"cell": {"a": 10.304, "b": 4.31, "c": 13.369, "beta": 95.61}, "sites": [["Ba", "1a", 0, 0, 0], ["Ba", "1g", 0.5, 0, 0.5], ["Ba", "2n", 0.1855, 0.5, 0.2859], ["In", "2m", 0.1157, 0, 0.569], ["In", "2m", 0.3936, 0, 0.0582], ["In", "2n", 0.2023, 0.5, 0.833], ["In", "2n", 0.4125, 0.5, 0.7231], ["As", "2m", 0.0558, 0, 0.7639], ["As", "2m", 0.4274, 0, 0.2611], ["As", "2n", 0.2333, 0.5, 0.0347], ["As", "2n", 0.2702, 0.5, 0.5376]], "relaxed_in": "r²SCAN+rVV10", "starting_structure": "a calculated one from the Open Quantum Materials Database"}, "values": {"sites": {"Ba1": {"Vzz_1e21_V_per_m2": 0.95, "asymmetry": 0.94, "isotope": "137Ba", "quadrupole_coupling_size_MHz": 5.41, "highest_NQR_line_MHz": 3.08}, "Ba2": {"Vzz_1e21_V_per_m2": -2.54, "asymmetry": 0.92, "isotope": "137Ba", "quadrupole_coupling_size_MHz": 14.5, "highest_NQR_line_MHz": 8.21}, "Ba3": {"Vzz_1e21_V_per_m2": -4.67, "asymmetry": 0.73, "isotope": "137Ba", "quadrupole_coupling_size_MHz": 26.7, "highest_NQR_line_MHz": 14.5}, "In1": {"Vzz_1e21_V_per_m2": -7.48, "asymmetry": 0.21, "isotope": "115In", "quadrupole_coupling_size_MHz": 140, "highest_NQR_line_MHz": 23.2}, "In2": {"Vzz_1e21_V_per_m2": -9.8, "asymmetry": 0.2, "isotope": "115In", "quadrupole_coupling_size_MHz": 183, "highest_NQR_line_MHz": 30.4}, "In3": {"Vzz_1e21_V_per_m2": -11.9, "asymmetry": 0.18, "isotope": "115In", "quadrupole_coupling_size_MHz": 222, "highest_NQR_line_MHz": 36.9}, "In4": {"Vzz_1e21_V_per_m2": -12.0, "asymmetry": 0.2, "isotope": "115In", "quadrupole_coupling_size_MHz": 224, "highest_NQR_line_MHz": 37.1}, "As1": {"Vzz_1e21_V_per_m2": -6.75, "asymmetry": 0.02, "Vzz_axis": "along a", "isotope": "75As", "quadrupole_coupling_size_MHz": 50.8, "highest_NQR_line_MHz": 25.4}, "As2": {"Vzz_1e21_V_per_m2": 6.29, "asymmetry": 0.87, "Vzz_axis": "along b", "isotope": "75As", "quadrupole_coupling_size_MHz": 47.3, "highest_NQR_line_MHz": 26.5}, "As3": {"Vzz_1e21_V_per_m2": -7.53, "asymmetry": 0.46, "Vzz_axis": "at 75° to its shortest bond (to In)", "isotope": "75As", "quadrupole_coupling_size_MHz": 56.6, "highest_NQR_line_MHz": 29.3}, "As4": {"Vzz_1e21_V_per_m2": -6.18, "asymmetry": 0.2, "Vzz_axis": "at 63° to its shortest bond (to In)", "isotope": "75As", "quadrupole_coupling_size_MHz": 46.5, "highest_NQR_line_MHz": 23.4}}}, "ground_state": {"method": "r²SCAN+rVV10", "program": "dft", "energy_above_hull_meV_per_atom": 0, "magnetic_order": "none"}, "notes_on_the_results": {"notes": ["By Löwdin's projections, As1's p orbital along the axis of Vzz holds 1.35 electrons, and the two across it 1.24 each on average; As2's p orbital along the axis of Vzz holds 1.21 electrons, and the two across it 1.30 each on average; As3's p orbital along the axis of Vzz holds 1.35 electrons, and the two across it 1.23 each on average. These counts move charge from anions to cations, so they compare only between sites with like neighbours, and to about 0.03 electron. In our tests an imbalance of under 0.2 electron followed the gradient poorly.", "Where the asymmetry is near 1, Vzz's sign and axis say little.", "The remaining notes are on the crystal's structure and ground state.", "In r²SCAN+rVV10, a gap as narrow as this crystal's is often half the real one, or less."]}, "run_times": {"this_property": ["r²SCAN+rVV10 single point with electric field gradients (20 atoms, 72 k-points): 22 s on 16 vCPUs (AMD EPYC).", "r²SCAN+rVV10 single point (20 atoms, 72 k-points): 28 s on 16 vCPUs (AMD EPYC).", "Together these used 13 vCPU-minutes."]}}